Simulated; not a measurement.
{"formula": "Y3MgGa", "space_group": "Cmcm", "property": "relaxed structure and formation energy", "method": {"name": "r²SCAN", "program": "dft", "known_error": "On alloys and other crystals with few anions or none in our tests, it missed measured formation enthalpies by 0.05 eV per atom and volumes by 1.5% on average. Its competing phases and elements may have used any of our builds. Put on one zero, their energies agreed within 0.13 meV per atom in nine of ten, but about one magnetic run in fifty ended in another state."}, "notes": ["A learned potential took the relaxation's first steps, and DFT finished it. No distortion of lower symmetry was looked for, except any that an order of spins or orbitals brings, so the crystal may be unstable against one.", "The hull is built from a list of measured and predicted phases of these elements, in the same method. Most of those were relaxed by a learned potential and then loosely by DFT, which in a few left the potential's cell as it was.", "In our tests the cohesive energies of 22 transition metals missed by 0.4 eV per atom on average, and a compound carries its elements' errors in proportion.", "The states at the Fermi level are averaged over about 0.1 eV.", "A label such as Y1 counts that element's sites, in the structure's order.", "The formation energy is relative to hcp Y (ferromagnetic in r²SCAN, unlike the real metal; the moments lower that metal by about 40 meV per Y atom), hcp Mg and α-Ga.", "Our list of phases has no other structure of this formula, so none was compared."], "caution": "Some of these results are doubtful; see the notes after them.", "structure": {"cell": {"a": 5.146, "b": 19.874, "c": 5.179}, "sites": [["Y", "4c", 0, 0.0631, 0.25], ["Y", "4c", 0, 0.2496, 0.25], ["Y", "4c", 0, 0.4354, 0.25], ["Mg", "4c", 0, 0.843, 0.25], ["Ga", "4c", 0, 0.6603, 0.25]], "relaxed_in": "r²SCAN", "before_relaxation": {"source": "a calculated one from the Alexandria database", "space_group": "Cmcm", "cell": {"a": 5.128, "b": 20.229, "c": 5.12}, "sites": [["Y", "4c", 0, 0.063, 0.25], ["Y", "4c", 0, 0.2489, 0.25], ["Y", "4c", 0, 0.4336, 0.25], ["Mg", "4c", 0, 0.8425, 0.25], ["Ga", "4c", 0, 0.6609, 0.25]]}}, "values": {"formation_energy_eV_per_atom": -0.308, "energy_above_hull_meV_per_atom": 64, "cohesive_energy_eV_per_atom": 3.69, "band_gap_eV": 0.0, "states_at_fermi_level_per_eV_per_atom": 0.57, "unenhanced_sommerfeld_coefficient_mJ_per_K2_per_mol_of_atoms": 1.35, "density_g_per_cm3": 4.52, "volume_Å3_per_atom": 26.49, "magnetic_order": "antiferromagnetic", "kind_of_order_is_decided_in_this_method": true, "net_moment_μB_per_formula_unit": 0.0, "dimensions_of_bonding": 3, "is_polar": false, "nearest_neighbours_Å": {"Y–Ga": 3.13, "Y–Mg": 3.16}, "neighbours": {"Y1": "2 Mg at 3.19 Å, 2 Ga at 3.22 Å and 9 Y at 3.60 to 3.71 Å", "Y2": "4 Ga (2 at 3.13 and 2 at 3.15 Å), 4 Mg (2 at 3.17 and 2 at 3.18 Å) and 6 Y (4 at 3.65, 1 at 3.69 and 1 at 3.71 Å)", "Y3": "2 Mg at 3.16 Å, 2 Ga at 3.21 Å and 9 Y (2 at 3.61, 6 at 3.65 and 1 at 3.69 Å)", "Mg": "8 Y at 3.16 to 3.19 Å", "Ga": "8 Y at 3.13 to 3.22 Å"}, "shortest_distances_of_other_pairs_Å": {"Mg–Ga": 3.63}, "lowest_mixture_of_other_formulas": [{"formula": "Y3Ga2", "space_group": "I4/mcm", "share_of_atoms": 0.5, "formation_energy_eV_per_atom": -0.653, "structure_is_from": "the Materials Project"}, {"formula": "YMg", "space_group": "Pm-3m", "share_of_atoms": 0.4, "formation_energy_eV_per_atom": -0.112, "structure_is_from": "the Materials Project"}, {"formula": "Y", "share_of_atoms": 0.1}], "energy_above_that_mixture_meV_per_atom": 64}, "notes_on_the_results": {"notes": ["Only some starts reach its moments, and DFT often gives such a metal moments that the real one lacks, so this one's may not be real."]}, "run_times": {"relaxation_and_ground_state": ["The learned potential PET-MAD, first guess at the structure, which DFT may not use (10 atoms): 15 s on 4 vCPUs (Intel Xeon).", "r²SCAN single point, 10 runs (10 atoms): from 11 s (128 k-points, light settings) to 31 s (128 k-points, spin-polarised, light settings) on 4 vCPUs (AMD EPYC), summing to 3.9 min.", "r²SCAN single point, 5 runs (20 atoms): from 9 s (80 k-points, light settings) to 40 s (168 k-points, spin-polarised) on 16 vCPUs (AMD EPYC), summing to 2.2 min.", "r²SCAN relaxation, 2 runs (5 steps): 12 s (10 atoms, 144 k-points) and 27 s (20 atoms, 72 k-points, spin-polarised) on 16 vCPUs (AMD EPYC).", "r²SCAN single point with band energies (20 atoms, 168 k-points, bands at 141 k-points, spin-polarised): 83 s on 16 vCPUs (AMD EPYC).", "Together these used 85 vCPU-minutes."]}}